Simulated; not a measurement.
{"formula": "Sr3Pd3Sn", "space_group": "Cmcm", "property": "plasma frequency and Fermi velocity", "method": {"name": "r²SCAN", "program": "The DFT code and BoltzTraP2 26.3.1", "known_error": "In our tests on 28 metals, its plasma frequencies missed the measured ones by 13% in the median and were mostly too high, most of all in the magnets Fe and FeSn, at 1.7 and 2.6 times the measured."}, "notes": ["BoltzTraP2 interpolated the bands from 707 irreducible k-points. The sums over the Fermi surface are at 300 K, without spin–orbit coupling. The plasma frequency is Drude's, unscreened. All electrons are taken to have one mean free path λ, which isn't calculated. Correlations that make electrons heavier are left out."], "structure": {"cell": {"a": 4.456, "b": 11.31, "c": 14.643}, "sites": [["Sr", "4c", 0, 0.0054, 0.25], ["Sr", "8f", 0, 0.2862, 0.1035], ["Pd", "4c", 0, 0.7039, 0.25], ["Pd", "8f", 0, 0.4258, 0.5909], ["Sn", "4a", 0, 0, 0]], "relaxed_in": "r²SCAN", "starting_structure": "a calculated one from the Alexandria database"}, "values": {"plasma_frequency_eV": 2.75, "rms_fermi_velocity_1e5_m_per_s": 3.91, "resistivity_times_mean_free_path_1e-16_ohm_m2": 28.0, "lowest_plasma_frequency_eV": 1.56, "highest_plasma_frequency_eV": 3.55, "resistivity_times_mean_free_path_along_best_axis_1e-16_ohm_m2": 18.9, "resistivity_times_mean_free_path_along_worst_axis_1e-16_ohm_m2": 67.0}, "ground_state": {"method": "r²SCAN", "program": "dft", "energy_above_hull_meV_per_atom": 47, "magnetic_order": "none"}, "notes_on_the_results": {"notes": ["The plasma frequency is 3.55 eV along a, 2.75 along c and 1.56 along b, with a root mean square of 2.75. On their own k-mesh, these sums have 0.50 states per eV and atom at the Fermi level.", "The resistivity times λ is 18.9 × 10⁻¹⁶ Ω m² along a, 25.5 along c and 67.0 along b, with a harmonic mean of 28.0."]}, "run_times": {"this_property": ["r²SCAN single point with band energies, 7 runs (14 atoms, 180 k-points): from 20 s (bands at 50 k-points) to 64 s (bands at 320 k-points) on 16 vCPUs (AMD EPYC), summing to 5.3 min.", "BoltzTraP2, band interpolation and Boltzmann transport, 4 runs (14 atoms, 8 bands): from 4 s (50 irreducible k-points) to 7 s (707 irreducible k-points) on 4 vCPUs (AMD EPYC), summing to 20 s.", "Together these used 87 vCPU-minutes."]}}